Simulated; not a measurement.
{"formula": "MnPd4Au", "space_group": "Cmmm", "property": "Mössbauer parameters", "of": {"nucleus": "197Au"}, "method": {"name": "r²SCAN", "program": "dft", "known_error": "Those of linear gold(I) were 11 to 38% too small, and those of square-planar gold(III) up to 1.9 mm/s off, most of all where the measured one is near zero. These runs use the DFT code's usual PAW data, as the ground state did."}, "notes": ["The hyperfine field rests on the calculated magnetic order, leaves out its orbital and dipolar parts, which can be as large, and isn't given as a value. It has hardly been tested at this nucleus, and may be several times off.", "Spin–orbit coupling is left out, which can move the gradients at and beside Au. In our tests it moved some heavy elements' by next to nothing, and Bi's in Bi₂Se₃ by over half.", "The gradients are those of the magnetic state, whose order, uneven filling of the orbitals or slight distortion can give a site a gradient or an asymmetry that the structure's symmetry forbids.", "The remaining notes are on the crystal's structure and ground state.", "r²SCAN can give a metal moments that are too large, or that the real one lacks, and can choose the wrong order."], "values": {"sites": {"Au": {"isomer_shift_mm_per_s": null, "quadrupole_splitting_mm_per_s": -1.04, "Vzz_1e21_V_per_m2": -9.71, "asymmetry": 0.25, "Vzz_axis": "along b", "contact_hyperfine_field_T": null}}}, "structure": {"cell": {"a": 3.947, "b": 11.729, "c": 3.967}, "sites": [["Mn", "2a", 0, 0, 0], ["Pd", "4i", 0, 0.3347, 0], ["Pd", "4j", 0, 0.167, 0.5], ["Au", "2c", 0.5, 0, 0.5]], "relaxed_in": "r²SCAN", "starting_structure": "a guess, made by putting other elements into another crystal's structure, and relaxing or resizing it with learned potentials"}, "ground_state": {"method": "r²SCAN", "program": "dft", "energy_above_hull_meV_per_atom": 4, "magnetic_order": "antiferromagnetic"}, "notes_on_the_results": {"notes": ["The parameters are for atoms at rest. Velocities are for the γ ray of 77.3 keV. The splitting has the sign of eQVzz, for the ground level's tabulated quadrupole moment Q of +547 mb (Stone, IAEA, INDC(NDS)-0833, 2021).", "At Au the isomer shift comes out as +2.24 mm/s.", "At Au the calculation gives a contact hyperfine field of zero.", "By Löwdin's projections in the DFT code, Au's d orbitals hold 9.70 electrons, and dxy + dx²−y² − (dxz + dyz)/2 − dz² is 0.00, with z along the axis of Vzz. These counts move charge from anions to cations, so they compare only between sites with like neighbours, and to about 0.03 electron. A positive imbalance makes Vzz more positive, but uneven p orbitals, which aren't counted, often outweigh it.", "The isomer shift is against a source in Pt, from the density at the nucleus by a straight line that is fitted to the measured shifts of 12 sites. It misses those by nearly a fifth of their range, so the shift isn't given as a value."]}, "run_times": {"this_property": ["r²SCAN single point with electric field gradients, 2 runs (12 atoms, 1,024 k-points, spin-polarised): 68 to 76 s each on 16 vCPUs (Intel Xeon).", "r²SCAN search for the lowest filling of the orbitals with electric field gradients (12 atoms, 1,024 k-points, spin-polarised): 2.0 min on 16 vCPUs (Intel Xeon).", "r²SCAN single point with electric field gradients on a coarser k-mesh as a check (12 atoms, 540 k-points, spin-polarised): 4.3 min on 4 vCPUs (Intel Xeon).", "r²SCAN single point (12 atoms, 540 k-points, spin-polarised): 35 s on 16 vCPUs (AMD EPYC).", "Together these used 96 vCPU-minutes."]}}